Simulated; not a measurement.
{"formula": "Fe2OsCl8", "space_group": "P-1", "property": "refractive index and optical absorption", "method": {"name": "r²SCAN+U+rVV10 by independent particles, moved to HSE06's gap, without excitons, local fields, phonons or spin–orbit coupling", "program": "dft", "known_error": "We have no test on magnets, and in our tests on 54 other crystals with direct gaps over 1.2 eV, it missed the refractive index measured below the gap by 3% on average."}, "notes": ["Those differ slightly, which adds to the error of any difference between the runs, and can by itself fail a check.", "Spin–orbit coupling, which is left out, may change the gap and this spectrum.", "HSE06 can hold up moments and open a false gap in a compound that is really a metal, as many with one d electron or a mixed valence are.", "The onsets share the error of HSE06's gap. In our tests on 44 magnetic insulators of 3d metals, HSE06 missed the measured gap, mostly an edge of absorption, by 0.7 eV on average, and was usually too wide.", "The remaining notes are on the crystal's structure and ground state.", "r²SCAN+U+rVV10 can choose the wrong magnetic order, or give one to a crystal that really has none."], "caution": "Some of these results are doubtful; see the notes after them.", "structure": {"cell": {"a": 6.166, "b": 6.698, "c": 6.841, "alpha": 116.53, "beta": 91.05, "gamma": 90.45}, "sites": [["Fe", "2i", 0.4846, 0.7271, 0.725], ["Os", "1a", 0, 0, 0], ["Cl", "2i", 0.1579, 0.1169, 0.3415], ["Cl", "2i", 0.1633, 0.6506, 0.8833], ["Cl", "2i", 0.3165, 0.1176, 0.8881], ["Cl", "2i", 0.3617, 0.6336, 0.3699]], "relaxed_in": "r²SCAN+U+rVV10 (U = 2.5 eV on Fe)", "starting_structure": "a calculated one from the Alexandria database"}, "values": {"refractive_index_at_long_wavelengths": 2.18, "electronic_permittivity": 4.79, "refractive_index_at_589_nm": 2.09, "refractive_index_at_589_nm_by_polarisation": {"at 33° from a": 1.96, "at 3° from b": 2.08, "at 44° from c": 2.24}, "birefringence_at_long_wavelengths": 0.381, "birefringence_at_589_nm": 0.278, "abbe_number": null, "onset_of_direct_absorption_at_1_per_μm_eV": 1.32, "onset_above_band_gap_eV": 0.01, "onset_of_direct_absorption_at_10_per_μm_eV": 1.37, "direct_absorption_at_589_nm_per_μm": 1.0, "efficiency_of_an_ideal_solar_cell_0.5_μm_thick_by_direct_absorption_percent": 28.7}, "ground_state": {"method": "r²SCAN+U+rVV10", "program": "dft", "energy_above_hull_meV_per_atom": 25, "magnetic_order": "antiferromagnetic"}, "notes_on_the_results": {"notes": ["Every transition is moved up by 0.82 eV, which makes the least direct gap 1.32 eV, as in HSE06. That is also its band gap, to within 0.02 eV.", "The transition across r²SCAN+U+rVV10's least direct gap is weak: its Kane energy 2|p|²/m is 0.06 eV, as a mean over polarisations. No transition at that point up to 3.0 eV higher has a mean Kane energy of 1 eV. But absorption is strong just above that gap, so the transition across the least direct gap doesn't describe the edge.", "Some polarisation reaches 1 per μm at 1.32 eV, and each has done so by 1.54 eV. But they don't all reach it at once until 1.93 eV.", "Up to 8 eV, the mean ε₂, smoothed by 0.1 eV, has 5 peaks, of which the lowest in energy and the most prominent are 2.9 at 1.4 eV, 2.2 at 3.7 eV, 3.2 at 6.9 eV and 3.3 at 8.0 eV.", "Light of 589 nm lies above the direct gap, so the index there is the real part of a complex one, which we haven't tested and which can change fast with the wavelength. The mean index rises by 0.0364 from 656 to 486 nm, for an Abbe number of 30.1, which doesn't count, since the crystal absorbs at or near those wavelengths.", "The mean indices, the absorption, its onsets and the efficiency are from n and k averaged over the three principal polarisations, whose permittivities are the eigenvalues of the complex tensor. The electronic permittivity is the mean of those eigenvalues in the static limit, and so needn't be the mean index squared. At 589 nm the three polarisations have indices of 1.98, 2.07 and 2.23, and coefficients 4πk/λ of 1.4, 0.76 and 0.84 per μm. The principal polarisations aren't all linear here, so their indices differ from those of linear ones, which give the birefringence. The onsets that are given for single polarisations are for linear ones, which needn't be these. Where the polarisations differ much, a real film or powder can be far from their mean, depending on its grains' size and orientation.", "Sunlight (AM1.5G) offers 35.7 mA/cm² above the band gap of 1.31 eV, of which a film 500 nm thick on a mirror, with no reflection at its front, absorbs 31.0. With only the radiative loss of a perfect absorber with that gap, a film's efficiency would be 28.7%. That is as uncertain as the absorption near the edge.", "The shift exceeds the gap that it corrects, so the strength of the absorption near the edge is uncertain. Where that absorption is strong, the index is uncertain too, even at long wavelengths. In a magnet one shift for all transitions is crude, and those within an ion's own shell, which colour many such crystals, are missing. Local fields would lower the index and the absorption most for light polarised perpendicular to its layers. In our tests on four layered semiconductors, that index less the one within the layers was 0.2 to 0.6 too high, so a large birefringence may be half the real one, and a small one many times too small or of the wrong sign. If p, d or f levels of Os form a band edge, spin–orbit coupling mixes them, which can brighten a weak or forbidden transition, though not one that parity forbids, and can shrink the spread between polarisations.", "The remaining notes are on the crystal's structure and ground state.", "The crystal's relaxation began in space group C2/m with 11 atoms in the primitive cell, and didn't keep that symmetry.", "The crystal has moments on Os, which has no U, and in our tests on such compounds the gap in r²SCAN+U+rVV10 was typically a third of HSE06's.", "The ground state leaves out spin–orbit coupling, which is strong on Os, and can change or remove the moments, and with them the order and any gap.", "A further run with spin–orbit coupling ended with markedly other moments than the ground state's, which may or may not be the coupling's doing."]}, "run_times": {"this_property": ["HSE06 single point with band energies (22 atoms, 18 k-points, bands at 9 k-points, spin-polarised): 4.0 min on 32 vCPUs (Intel Xeon).", "PBEsol+U single point (22 atoms, 9 k-points, spin-polarised): 19 s on 4 vCPUs (Intel Xeon).", "PBEsol+U single point (22 atoms, 9 k-points, spin-polarised): 11 s on 16 vCPUs (Intel Xeon).", "PBEsol+U search for the lowest filling of the orbitals (22 atoms, 9 k-points, spin-polarised, light settings): 12 min on 4 vCPUs (Intel Xeon).", "HSE06 single point with band energies (22 atoms, 18 k-points, bands at 9 k-points, spin-polarised): 10 min on 32 vCPUs (Intel Xeon).", "r²SCAN+U+rVV10 single point with independent-particle optics, 2 runs (22 atoms, 90 k-points, spin-polarised): 4.2 min (1 k-point for the optics, 58 empty bands) and 1.7 h (124 empty bands, k·p interpolation between the k-points) on 16 vCPUs (Intel Xeon).", "Together these used 36 vCPU-hours."]}}